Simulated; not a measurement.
{"formula": "BaSr2CaAu", "space_group": "P4/mmm", "property": "relaxed structure and formation energy", "method": {"name": "r²SCAN", "program": "dft", "known_error": "On alloys and other crystals with few anions or none in our tests, it missed measured formation enthalpies by 0.05 eV per atom and volumes by 1.5% on average. Its competing phases and elements may have used any of our builds. Put on one zero, their energies agreed within 0.13 meV per atom in nine of ten, but about one magnetic run in fifty ended in another state."}, "notes": ["A learned potential took the relaxation's first steps, and DFT finished it. No distortion of lower symmetry was looked for, except any that an order of spins or orbitals brings, so the crystal may be unstable against one.", "The values with spin–orbit coupling rest on a further run, with no atom moved. All the others leave it out.", "The hull is built from a list of measured and predicted phases of these elements, in the same method. Most of those were relaxed by a learned potential and then loosely by DFT, which in a few left the potential's cell as it was.", "In our tests the cohesive energies of 22 transition metals missed by 0.4 eV per atom on average, and a compound carries its elements' errors in proportion.", "The states at the Fermi level are averaged over about 0.1 eV.", "The formation energy is relative to bcc Ba, fcc Sr (ferromagnetic in r²SCAN, unlike the real metal; the moments lower that metal by about 8 meV per Sr atom), fcc Ca and fcc Au.", "Our list of phases has no other structure of this formula, so none was compared."], "structure": {"cell": {"a": 6.238, "c": 5.922}, "sites": [["Ba", "1a", 0, 0, 0], ["Sr", "2e", 0, 0.5, 0.5], ["Ca", "1c", 0.5, 0.5, 0], ["Au", "1d", 0.5, 0.5, 0.5]], "relaxed_in": "r²SCAN", "before_relaxation": {"source": "a calculated one from the Alexandria database", "space_group": "P4/mmm", "cell": {"a": 6.239, "c": 5.947}, "sites": [["Ba", "1a", 0, 0, 0], ["Sr", "2e", 0, 0.5, 0.5], ["Ca", "1c", 0.5, 0.5, 0], ["Au", "1d", 0.5, 0.5, 0.5]]}}, "values": {"formation_energy_eV_per_atom": -0.355, "energy_above_hull_meV_per_atom": 27, "cohesive_energy_eV_per_atom": 2.58, "band_gap_eV": 0.0, "states_at_fermi_level_per_eV_per_atom": 0.88, "unenhanced_sommerfeld_coefficient_mJ_per_K2_per_mol_of_atoms": 2.08, "density_g_per_cm3": 3.96, "volume_Å3_per_atom": 46.09, "magnetic_order": "none", "formation_energy_with_spin_orbit_eV_per_atom": -0.358, "band_gap_with_spin_orbit_eV": 0.0, "states_at_fermi_level_with_spin_orbit_per_eV_per_atom": 0.97, "dimensions_of_bonding": 3, "is_polar": false, "nearest_neighbours_Å": {"Ca–Au": 2.96, "Sr–Au": 3.12, "Ba–Sr": 4.3}, "neighbours": {"Ba": "8 Sr at 4.30 Å and 4 Ca at 4.41 Å [cuboctahedron]", "Sr": "2 Au at 3.12 Å (180° apart), 4 Ba at 4.30 Å and 4 Ca at 4.30 Å", "Ca": "2 Au at 2.96 Å (180° apart), 8 Sr at 4.30 Å and 4 Ba at 4.41 Å", "Au": "2 Ca at 2.96 Å and 4 Sr at 3.12 Å"}, "lowest_mixture_of_other_formulas": [{"formula": "Sr5Au2", "space_group": "C2/c", "share_of_atoms": 0.42, "formation_energy_eV_per_atom": -0.513, "structure_is_by_analogy": true}, {"formula": "Ca5Au2", "space_group": "C2/c", "share_of_atoms": 0.28, "formation_energy_eV_per_atom": -0.573, "structure_is_from": "the Materials Project"}, {"formula": "BaSr", "space_group": "C2/m", "share_of_atoms": 0.164, "formation_energy_eV_per_atom": -0.016, "structure_is_by_analogy": true}, {"formula": "Ba13Sr2", "space_group": "P-1", "share_of_atoms": 0.136, "formation_energy_eV_per_atom": -0.022, "structure_is_from": "Alexandria"}], "energy_above_that_mixture_meV_per_atom": 27}, "notes_on_the_results": {"notes": ["Weak moments appear on a coarse mesh of k-points, but not on the finest."]}, "run_times": {"relaxation_and_ground_state": ["The learned potential PET-MAD, first guess at the structure, which DFT may not use (5 atoms): 10 s on 4 vCPUs (Intel Xeon).", "r²SCAN single point, 9 runs: from 10 s (5 atoms, 128 k-points, light settings) to 31 s (10 atoms, 64 k-points, spin-polarised, light settings) on 4 vCPUs (AMD EPYC), summing to 3.1 min.", "r²SCAN relaxation, 3 runs (5 atoms, spin-polarised, 5 steps): from 14 s (180 k-points) to 24 s (384 k-points) on 16 vCPUs (AMD EPYC), summing to 58 s.", "r²SCAN single point with band energies (5 atoms, 200 k-points, bands at 113 k-points): 12 s on 4 vCPUs (AMD EPYC).", "r²SCAN single point with density of states (5 atoms, 5×5×5 k-mesh, 10×10×10 k-mesh for the density of states): 14 s on 4 vCPUs (AMD EPYC).", "r²SCAN+SOC single point with density of states (5 atoms, 5×5×5 k-mesh, 10×10×10 k-mesh for the density of states): 15 s on 16 vCPUs (AMD EPYC).", "Together these used 34 vCPU-minutes."]}}